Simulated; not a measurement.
{"step": "CH3C(O)NCH2* + O* → CH3C(O)NCH* + OH*", "face": "Ru(0001)", "about": "Part of a network of reactions for the thermal atomic layer deposition of Ru on itself. The slab was cut from the crystal at rev-vdW-DF2's lattice (a = 2.711, c = 4.276 Å), and is 6.4 Å thick, with its lowest 50% of atoms held. In rev-vdW-DF2's tests of this slab with Cl, CO and an adatom, a finer k-mesh than the energies' moved an energy of adsorption by up to 0.01 eV (0.5%), a wider cell (where the site was the same) by 0.01 eV (0.6%), and more held layers by 0.07 eV (3.3%), where the percentages are of those energies' mean size.", "method": "Plane-wave PAW DFT in our DFT code. rev-vdW-DF2 made the structures and vibrations, from starts that learned potentials proposed, and r²SCAN+rVV10, optB88-vdW and RPBE are single points on those structures. optB88-vdW is close kin to rev-vdW-DF2, so their agreement shows little, and RPBE has no dispersion, so it binds large fragments too weakly. A star marks what is adsorbed. Each fragment is alone in its cell on a clean face, where a film that grows is crowded and rough. Energies are electronic, with no zero-point energy unless they say so. The slab is Ru64, with its lowest 32 atoms held, in a cell of 1.02 nm² by 25 Å, with a dipole correction. Its k-mesh is 2×2 shifted for structures and 3×3 shifted for energies, which are extrapolated from a Gaussian smearing of 0.2 eV. Each energy had a search for lower electronic states. rev-vdW-DF2's also tested for a magnet, and the other methods have spin only where it found one. Wavenumbers are with the slab held still, so by the reduced mass the stretch of a bond to one of its atoms is too low, by up to about half where that atom is much the lighter. Reactants and products are each at their lowest found, and apart, from runs that aren't among those timed here. Atoms count as bonded within 1.22 times the sum of their covalent radii plus 0.1 Å, and hollows of different stacking aren't told apart.", "search": "The learned potential PET-MAD began 18 scans and 40 guesses with the bonds half made, and refined the lowest, which it also tried at 24 other places. Another learned potential climbed from 32 copies of the lowest tops. DFT tried 2 of the lowest paths, and a lower one may exist. Moves between sites and conformers are taken to be faster than the step. One calculator jumped between all these structures, which is the likely cause of any warning on its trajectory's energy.", "known_errors": ["Against 15 barriers of small molecules on Ru, Rh, Ir and NiAl, derived from measurements (three are those of functionals that match molecular beams, one of them RPBE), the mean absolute error was 0.41 eV (46% of the mean size) in rev-vdW-DF2, 0.50 (55%) in r²SCAN+rVV10, 0.35 (39%) in optB88-vdW and 0.16 (18%) in RPBE. On average rev-vdW-DF2 put the 7 from the gas 0.56 eV (77%) too low, the 5 splittings on the surface 0.29 eV (31%) too low and the 3 recombinations 0.28 eV (22%) too high. In rev-vdW-DF2, 29 differences between them of over 0.2 eV (0.87 on average) were 58% off, and 86% had the right sign. So rev-vdW-DF2 missed our pass mark (0.2 eV and 25%, with differences under 50% off and 85% right in sign). RPBE met it. Trends between faces are barely tested. No measured case had a halogen, a precursor or a large ligand, or was on Mo or a silicide.", "A random 162 steps were searched again on PET-MAD alone, about three times as hard and from another seed. In rev-vdW-DF2 its top was over 0.1 eV lower (about 14% of a typical barrier) in 24, and that much higher in 11. Only 10 of the lower ones were converged saddles that lead to the products, and those were at most 0.5 eV lower.", "As a test of the program alone, VASP made r²SCAN+rVV10 single points on the same structures for 1099 steps of smaller fragments without spin. Its barriers differed from our DFT code's by a mean 0.004 eV (0.6% of their mean size), and by at most 0.03."], "outcome": "The top is a saddle that was converged on DFT's forces, with a negative curvature along its mode. DFT relaxations from its two sides gave the structures before and after it. Those could stop at 0.05 eV/Å, so either may be a shelf and no true minimum.", "top_above_the_reactants_eV": {"rev-vdW-DF2": 1.63, "r²SCAN+rVV10": 1.71, "optB88-vdW": 1.74, "RPBE": 1.68, "range": "0.11 eV, 7% of their mean size (0.11 eV without RPBE)"}, "reaction_energy_eV": {"rev-vdW-DF2": 0.7, "r²SCAN+rVV10": 0.71, "optB88-vdW": 0.76, "RPBE": 0.71, "range": "0.06 eV, 8% of their mean size (0.06 eV without RPBE)", "signs": "agree"}, "rates": {"about": "By transition-state theory, at kT/h over the highest in free energy of the top and the two sides, with no tunnelling, diffusion or count of equivalent paths. Where two fragments meet, a constant is per site, and is to be multiplied by both coverages. The adsorbate's atoms vibrate harmonically on a rigid slab, with imaginary modes and those under 50 cm⁻¹ raised to that, which understates the entropy of what is loosely bound.", "°C": [200, 300, 400], "forward": {"rev-vdW-DF2_zero_point_change_to_the_top_eV": -0.17, "rev-vdW-DF2_prefactor_over_the_top_at_300_°C_per_s": "9.6e+12", "log10_rate_constant_per_s": {"rev-vdW-DF2": [-2.7, 0.1, 2.1], "r²SCAN+rVV10": [-3.4, -0.5, 1.6], "optB88-vdW": [-3.8, -0.8, 1.3], "RPBE": [-3.1, -0.3, 1.8], "range": [1.1, 0.9, 0.8], "range_without_RPBE": [1.1, 0.9, 0.8]}}, "backward": {"rev-vdW-DF2_zero_point_change_to_the_top_eV": -0.13, "rev-vdW-DF2_prefactor_over_the_top_at_300_°C_per_s": "3.6e+12", "log10_rate_constant_per_s": {"rev-vdW-DF2": [3.9, 5.4, 6.5], "r²SCAN+rVV10": [3.3, 4.9, 6.1], "optB88-vdW": [3.5, 5.1, 6.2], "RPBE": [3.5, 5.1, 6.2], "range": [0.6, 0.5, 0.4], "range_without_RPBE": [0.6, 0.5, 0.4]}}}, "in_rev-vdW-DF2": {"apart": {"CH3C(O)NCH2*": "C to 1 Ru; N to 2 Ru; O to 1 Ru", "O*": "O to 3 Ru", "CH3C(O)NCH*": "C to 2 Ru; N to 2 Ru; O to 1 Ru", "OH*": "O to 3 Ru"}, "along_the_path": {"before": {"eV_against_the_top_on_the_structures_mesh": -1.42, "parting_C1–H2_Å": 1.1, "forming_H2–O11_Å": 2.27, "bonded": "C to 1 Ru; N to 2 Ru; O to 1 Ru; O to 3 Ru"}, "top": {"eV_against_the_top_on_the_structures_mesh": 0.0, "parting_C1–H2_Å": 1.51, "forming_H2–O11_Å": 1.27, "bonded": "C to 2 Ru; H to 1 Ru; N to 2 Ru; O to 1 Ru; O to 3 Ru"}, "after": {"eV_against_the_top_on_the_structures_mesh": -0.91, "parting_C1–H2_Å": 4.31, "forming_H2–O11_Å": 0.97, "bonded": "C to 2 Ru; N to 2 Ru; O to 1 Ru; O to 3 Ru"}}, "at_the_top": {"bonds_to_the_slab_Å": {"C1–Ru(s)": [2.13, 2.25], "H2–Ru(s)": [1.92], "N4–Ru(s)": [2.14, 2.18], "O10–Ru(s)": [2.15], "O11–Ru(s)": [2.06, 2.12, 2.19]}, "own_bonds_Å": {"C1–N4": 1.41, "N4–C5": 1.38, "C5–C6": 1.49, "C5–O10": 1.26}, "bader_charge_e": -1.33, "bader_charges_e": {"C1": -0.01, "N4": -1.13, "C5": 1.24, "C6": 0.02, "O10": -1.09, "O11": -0.94}, "work_function_eV": {"clean": 5.3, "with_it": 4.26}, "d_band_centre_of_the_bonded_atoms_when_clean_eV": -1.46, "largest_move_of_a_slab_atom_Å": 0.12, "wavenumbers_cm-1": "1582i 61 127 150 161 220 241 271 285 299 338 421 507 525 581 627 706 824 973 1000 1035 1124 1177 1266 1344 1393 1405 1422 1489 2941 2993 3007 3066", "structure_Å": "C1 0.00 0.00 1.80; H2 -1.46 0.39 1.85; H3 0.17 -0.69 2.64; N4 0.79 1.16 1.73; C5 1.78 1.53 2.61; C6 1.72 1.12 4.04; H7 0.70 1.22 4.44; H8 2.42 1.72 4.63; H9 2.01 0.06 4.12; O10 2.74 2.23 2.18; O11 -2.58 0.79 1.42; Ru(s) -1.18 -0.15 0.03; Ru(s) 1.47 -0.12 0.10; Ru(s) 0.21 2.28 0.01; Ru(s) 2.91 2.30 0.03; Ru(s) -3.94 -0.11 0.07; Ru(s) -2.55 2.33 0.06"}}, "run_times": ["a search for a fragment's poses with the learned potential PET-MAD (74 atoms): 232 s on 16 vCPUs (AMD EPYC).", "a search for a step's saddles with the learned potential PET-MAD (75 atoms): 376 s on 16 vCPUs (AMD EPYC).", "rev-vdW-DF2 search for a saddle and its ends in our DFT code, with the learned potential PET-MAD choosing the steps (75 atoms): 780 s on 16 vCPUs (AMD EPYC).", "rev-vdW-DF2 relaxation of a slab in our DFT code (64 atoms): 29 s on 16 vCPUs (AMD EPYC).", "rev-vdW-DF2 single point on a slab in our DFT code, with a search for lower electronic states, 3 runs (64 to 75 atoms): 18 to 319 s each on 16 vCPUs (AMD EPYC).", "r²SCAN+rVV10 single point on a slab in our DFT code, with a search for lower electronic states, 2 runs (64 to 75 atoms): 115 to 133 s each on 16 vCPUs (AMD EPYC).", "optB88-vdW single point on a slab in our DFT code, with a search for lower electronic states, 2 runs (64 to 75 atoms): 35 to 46 s each on 16 vCPUs (AMD EPYC).", "RPBE single point on a slab in our DFT code, with a search for lower electronic states, 2 runs (64 to 75 atoms): 31 to 43 s each on 16 vCPUs (AMD EPYC).", "searches for saddles and their ends with a learned potential, and not DFT (75 atoms): 23 s on one shared H100.", "rev-vdW-DF2 force constants of an adsorbate by finite differences in our DFT code, 2 runs (75 atoms): 438 to 472 s each on 16 vCPUs (AMD EPYC)."]}